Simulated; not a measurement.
{"formula": "Ba3In4O9", "space_group": "R32", "property": "Raman spectrum", "method": {"name": "harmonic modes at Γ, from force constants, Born charges and Raman tensors by perturbation theory in r²SCAN, with Placzek's formula for a powder's areas at 532 nm and 300 K, off resonance", "program": "The DFT code, with our own scripts for the modes, their symmetries and their areas", "known_error": "In our tests on 40 insulators, half of 110 measured Raman lines were met within 1.4%, and nine in ten within 7%; the line of largest area was the one that is measured strongest in 8 of 10 crystals (whose spectra we took from memory), and no efficiency was set against a measured one."}, "notes": ["Strongest means of largest area. Widths aren't calculated, and a narrow line may stand taller.", "Only a few kinds of bond are examined in naming a mode's motion, so it may also stretch others.", "Polar modes are given at their transverse frequencies, with only the Raman area that is scattered within about 15 cm⁻¹ of those. Their longitudinal and oblique waves scatter at other frequencies, and are left out of the lines, the total and the shares.", "Wavevectors q are in the reciprocal axes of the conventional cell.", "The remaining notes are on the crystal's structure and ground state.", "The gap of an oxide of Zn, Cd, In or tetravalent Sn in r²SCAN is often half the real one."], "caution": "Some of these results are doubtful; see the notes after them.", "structure": {"cell": {"a": 5.91, "c": 24.476}, "sites": [["Ba", "3a", 0, 0, 0], ["Ba", "6c", 0, 0, 0.4196], ["In", "6c", 0, 0, 0.1593], ["In", "6c", 0, 0, 0.2822], ["O", "9d", 0.4595, 0, 0], ["O", "18f", 0.0129, 0.5396, 0.4434]], "relaxed_in": "r²SCAN", "starting_structure": "a calculated one, made by putting other elements into a structure from the Materials Project or the Crystallography Open Database and relaxing it with the learned potential PET-OMat"}, "values": {"lines_allowed_by_symmetry": 22, "strongest_line_cm-1": 436, "strongest_line_percent_of_area": 41, "strongest_line_efficiency_1e-9_per_cm_per_sr": 89, "total_efficiency_1e-9_per_cm_per_sr": 210, "lines": [{"frequency_cm-1": 75, "symmetry": "E", "area_percent_of_strongest": 4, "kinetic_energy_and_motion": "Ba 41%, O 33%, In 25%"}, {"frequency_cm-1": 82, "symmetry": "E", "area_percent_of_strongest": 14, "kinetic_energy_and_motion": "Ba 84%"}, {"frequency_cm-1": 109, "symmetry": "E", "area_percent_of_strongest": 15, "kinetic_energy_and_motion": "Ba 90%"}, {"frequency_cm-1": 114, "symmetry": "A1", "area_percent_of_strongest": 21, "kinetic_energy_and_motion": "O 83%"}, {"frequency_cm-1": 127, "symmetry": "A1", "area_percent_of_strongest": 14, "kinetic_energy_and_motion": "Ba 74%"}, {"frequency_cm-1": 135, "symmetry": "E", "area_percent_of_strongest": 2, "kinetic_energy_and_motion": "O 58%, In 30%"}, {"frequency_cm-1": 143, "symmetry": "E", "area_percent_of_strongest": 13, "kinetic_energy_and_motion": "O 50%, Ba 27%, In 23%"}, {"frequency_cm-1": 150, "symmetry": "E", "area_percent_of_strongest": 2, "kinetic_energy_and_motion": "In 57%, O 42%"}, {"frequency_cm-1": 161, "symmetry": "A1", "area_percent_of_strongest": "<1", "kinetic_energy_and_motion": "In 86%"}, {"frequency_cm-1": 183, "symmetry": "A1", "area_percent_of_strongest": 5, "kinetic_energy_and_motion": "O 94%"}, {"frequency_cm-1": 188, "symmetry": "E", "area_percent_of_strongest": 2, "kinetic_energy_and_motion": "In 77%, O 21%"}, {"frequency_cm-1": 227, "symmetry": "E", "area_percent_of_strongest": 1, "kinetic_energy_and_motion": "In 66%, O 33%"}, {"frequency_cm-1": 239, "symmetry": "E", "area_percent_of_strongest": 2, "kinetic_energy_and_motion": "O 66%, In 33%"}, {"frequency_cm-1": 239, "symmetry": "A1", "area_percent_of_strongest": 1, "kinetic_energy_and_motion": "In 85%"}, {"frequency_cm-1": 265, "symmetry": "E", "area_percent_of_strongest": "<1", "kinetic_energy_and_motion": "O 86%"}, {"frequency_cm-1": 302, "symmetry": "E", "area_percent_of_strongest": 16, "kinetic_energy_and_motion": "O 97%"}, {"frequency_cm-1": 315, "symmetry": "E", "area_percent_of_strongest": 11, "kinetic_energy_and_motion": "O 100%"}, {"frequency_cm-1": 436, "symmetry": "A1", "area_percent_of_strongest": 100, "kinetic_energy_and_motion": "O 98%; stretches In–O"}, {"frequency_cm-1": 442, "symmetry": "E", "area_percent_of_strongest": "<1", "kinetic_energy_and_motion": "O 97%; stretches In–O"}, {"frequency_cm-1": 502, "symmetry": "E", "area_percent_of_strongest": 5, "kinetic_energy_and_motion": "O 98%; stretches In–O"}, {"frequency_cm-1": 536, "symmetry": "E", "area_percent_of_strongest": "<1", "kinetic_energy_and_motion": "O 96%; stretches In–O"}, {"frequency_cm-1": 629, "symmetry": "A1", "area_percent_of_strongest": 13, "kinetic_energy_and_motion": "O 97%; stretches In–O"}], "optical_modes_by_where_symmetry_allows_them": {"Raman": "7A1", "infrared": "8A2", "Raman and infrared": "15E"}, "mean_electronic_permittivity": 4.31}, "ground_state": {"method": "r²SCAN", "program": "dft", "energy_above_hull_meV_per_atom": 18, "magnetic_order": "none"}, "notes_on_the_results": {"notes": ["In the vibration at 436 cm⁻¹, with the largest move of an atom taken as 0.1 Å, the first-order changes of length include −0.01 to +0.10 Å for In–O (2.13 to 2.28 Å long, and changing most at 2.28) and −0.10 to +0.01 Å for Ba–O (2.72 to 3.23 Å long, and changing most at 3.23).", "For the three strongest lines, the sites with at least 15% of the kinetic energy are: O2 (98%) in the A1 line at 436 cm⁻¹; O2 (65%) and O1 (18%) in the A1 line at 114 cm⁻¹; O1 (61%) and O2 (36%) in the E line at 302 cm⁻¹. An element's sites are numbered in the structure's order.", "With a least direct gap of only 2.29 eV in r²SCAN, the Raman strengths are rough, and in our test a gap of 1.2 eV gave ZnO the wrong strongest line. They grow fast as a gap narrows, so any error in the gap shows in them, and a laser of 2.33 eV that is near the real gap, or above it, gives other strengths, by resonance.", "The lowest frequency is too near zero to tell whether the crystal would distort, since for such a vibration a real one under 28 cm⁻¹ can't be told from an imaginary one.", "An imaginary mode, A2 at 25i cm⁻¹, isn't Raman-active, and so isn't among the lines.", "Its harmonic spectrum, by frozen waves, has a mode of 35i cm⁻¹ at q = (0, 0, 3/2), so the crystal may distort at 0 K, and all of this is for the undistorted structure."]}, "run_times": {"this_property": ["r²SCAN DFPT Γ-point phonons, permittivity and Born charges with their ground state (16 atoms, 108 k-points, further k-points of its own for the field's response): 36 s on 16 vCPUs (AMD EPYC).", "r²SCAN DFPT Raman tensors and χ⁽²⁾ with their ground state (16 atoms, 4×4×4 k-mesh, 5×5×5 k-mesh for the density and further k-points of its own for the field's response): 3.6 min on 16 vCPUs (AMD EPYC).", "Together these used 67 vCPU-minutes."]}}